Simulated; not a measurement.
{"formula": "CrI2Br", "space_group": "C2/m", "property": "refractive index and optical absorption", "method": {"name": "r²SCAN+U+rVV10 by independent particles, moved to HSE06's gap, without excitons, local fields, phonons or spin–orbit coupling", "program": "dft", "known_error": "We have no test on magnets, and in our tests on 54 other crystals with direct gaps over 1.2 eV, it missed the refractive index measured below the gap by 3% on average."}, "notes": ["In a magnet one shift for all transitions is crude, and those within an ion's own shell, which colour many such crystals, are missing. Local fields would lower the index and the absorption most for light polarised perpendicular to its layers. In our tests on four layered semiconductors, that index less the one within the layers was 0.2 to 0.6 too high, so a large birefringence may be half the real one, and a small one many times too small or of the wrong sign. If p, d or f levels of I form a band edge, spin–orbit coupling mixes them, which can brighten a weak or forbidden transition, though not one that parity forbids, and can shrink the spread between polarisations.", "Spin–orbit coupling, which is left out, narrows the band gap by an estimated 0.07 eV, and may move the onsets by as much.", "The onsets share the error of HSE06's gap. In our tests on 44 magnetic insulators of 3d metals, HSE06 missed the measured gap, mostly an edge of absorption, by 0.7 eV on average, and was usually too wide.", "Coordinates of k are in the reciprocal axes of the conventional cell.", "The remaining notes are on the crystal's structure and ground state.", "In our tests on five chlorides and bromides, the gap in r²SCAN with a U was up to 1.5 eV too narrow.", "r²SCAN+U+rVV10 can choose the wrong magnetic order, or give one to a crystal that really has none."], "caution": "Some of these results are doubtful; see the notes after them.", "values": {"refractive_index_at_long_wavelengths": 2.39, "electronic_permittivity": 5.73, "refractive_index_at_589_nm": 2.83, "refractive_index_at_589_nm_by_polarisation": {"at 41° from c": 2.58, "along b": 2.85, "at 23° from a": 3.03}, "birefringence_at_long_wavelengths": 0.225, "birefringence_at_589_nm": 0.444, "abbe_number": null, "onset_of_direct_absorption_at_1_per_μm_eV": 2.2, "onset_above_band_gap_eV": 0.41, "onset_of_direct_absorption_at_10_per_μm_eV": 2.44, "direct_absorption_at_589_nm_per_μm": 0.29, "efficiency_of_an_ideal_solar_cell_0.5_μm_thick_by_direct_absorption_percent": 15.5}, "structure": {"cell": {"a": 6.848, "b": 11.48, "c": 6.944, "beta": 108.26}, "sites": [["Cr", "4g", 0, 0.1612, 0], ["I", "8j", 0.2516, 0.1741, 0.7632], ["Br", "4i", 0.2078, 0, 0.2202]], "relaxed_in": "r²SCAN+U+rVV10 (U = 1 eV on Cr)", "starting_structure": "a calculated one from the Open Quantum Materials Database"}, "ground_state": {"method": "r²SCAN+U+rVV10", "program": "dft", "energy_above_hull_meV_per_atom": 9, "magnetic_order": "ferromagnetic"}, "notes_on_the_results": {"notes": ["Every transition is moved up by 0.73 eV, which makes the least direct gap 1.96 eV, as in HSE06. The band gap in HSE06 is 1.79 eV, and without phonons nothing is absorbed between the two.", "The transition across r²SCAN+U+rVV10's least direct gap, at a point near k = (0.25, 1, −0.28), is forbidden or nearly so: its Kane energy 2|p|²/m is under 0.01 eV. The first transition at that point whose mean Kane energy is 1 eV or more lies 2.42 eV higher.", "Some polarisation reaches 1 per μm at 2.15 eV, and at 2.30 eV all of them do, a spread of 0.15 eV. The first polarisation lies along b and the last at 48° from c, 90° apart.", "Up to 9 eV, the mean ε₂, smoothed by 0.1 eV, has peaks of 6.3 at 2.8 eV, 5.2 at 4.1 eV and 4.6 at 4.7 eV.", "Light of 589 nm lies above the direct gap, so the index there is the real part of a complex one, which we haven't tested and which can change fast with the wavelength. The mean index rises by 0.5087 from 656 to 486 nm, for an Abbe number of 3.6, which doesn't count, since the crystal absorbs at or near those wavelengths.", "Sunlight (AM1.5G) offers 20.0 mA/cm² above the band gap of 1.79 eV, of which a film 500 nm thick on a mirror, with no reflection at its front, absorbs 11.4 by direct transitions. With only the radiative loss of a perfect absorber with that gap, a film's efficiency would be 15.5%."]}, "run_times": {"this_property": ["HSE06 single point with band energies (8 atoms, 3×3×3 k-mesh, bands at 10 k-points, spin-polarised): 53 s on 16 vCPUs (Intel Xeon).", "r²SCAN+U+rVV10 single point with independent-particle optics (8 atoms, 192 k-points, 114 bands, k·p interpolation between the k-points, spin-polarised): 27 s on 16 vCPUs (AMD EPYC).", "r²SCAN+U+rVV10 single point with independent-particle optics (8 atoms, 192 k-points, 1 k-point for the optics, 24 empty bands, spin-polarised): 2.0 min on 16 vCPUs (Intel Xeon).", "Together these used 53 vCPU-minutes."]}}